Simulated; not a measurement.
{"formula": "Ca3MgO4", "space_group": "Cmmm", "property": "point defect", "of": {"defect": "V on Mg's site"}, "method": {"name": "r²SCAN supercell at one k-point, searched from several starting structures in PBEsol, relaxed in VASP, given its energies by single points in our DFT code, corrected for its size, and set against HSE06's band edges", "program": "VASP 6.6.1 for the supercells' structures, with our DFT code for their energies, our DFT code for the band edges and the permittivity, and pydefect 0.10.1 for the correction", "known_error": "Twenty-nine levels of Ti to Cu, nearly all in tetrahedral semiconductors, were 0.2 eV from measured ones on average, but both in gaps of over 3.5 eV were 0.8 too high; formation energies were 0.5 eV off for Schottky and Frenkel pairs, nearly all in halides, and a like calculation of neutral oxygen vacancies was 0.8 eV off. All those tests but the oxygen vacancies' had VASP's energies for the supercells, and not our DFT code's. The cells weren't relaxed again in our DFT code, which would usually change the energies only slightly. A capture's relaxation and emission peak are more sensitive to that."}, "notes": ["Charges from +3 to −3 were calculated, in a supercell of 72 atoms whose images lie 9.9 Å apart. There, at one mean-value k-point, away from Γ, VASP relaxed 34 defect structures with PBEsol, and then, with r²SCAN, the best at each charge that the defect held. A relaxation stops, often at its first step in the second functional, once it is predicted to gain under 4 meV more in the first or 8 meV in the second, and that gain is counted. One that runs out of steps may have up to 50 meV left. The size correction (after Kumagai and Oba) uses a static permittivity of 16.3 to 19.0 by axis.", "Where V has a partly filled d or f shell, its levels are less sure, since r²SCAN misplaces such a shell.", "The remaining notes are on the crystal's structure and ground state.", "The gap in r²SCAN is typically 20 to 30% too narrow, by our tests."], "caution": "Some of these results are doubtful; see the notes after them.", "values": {"host_band_gap_eV": 5.61, "stable_charges": [3, 2, 1, 0], "transition_levels": [{"charges": "+3/+2", "above_valence_band_eV": 1.43, "below_conduction_band_eV": 4.18}, {"charges": "+2/+1", "above_valence_band_eV": 2.28, "below_conduction_band_eV": 3.33}, {"charges": "+1/0", "above_valence_band_eV": 3.2, "below_conduction_band_eV": 2.41}], "formation_energy_with_fermi_level_at_valence_band_top_eV": {"+3": -7.17, "+2": -5.74, "+1": -3.46, "0": -0.25}, "formation_energy_with_fermi_level_in_mid_gap_eV": -0.65, "growth_for_these_energies": {"favours_the_defect": "most", "chemical_potentials_from_elements_at_0_K_eV": {"V": -0.05, "Mg": -1.42}, "in_equilibrium_with": ["the phases into which the crystal would decompose, in its place", "solid CaO from the Materials Project", "solid MgO from the Materials Project", "solid V₈O from the Materials Project", "solid CaV₂O₄ from the Materials Project"]}, "unpaired_electrons": {"+3": 0, "+2": 1, "+1": 2, "0": 3}, "capture_of_a_carrier": {"charge_before": 0, "captures": "hole", "zero_phonon_line_eV": 3.2, "relaxation_energy_eV": 1.27, "mean_phonon_energy_meV": 55, "huang_rhys_factor": 23.0, "classical_barrier_to_nonradiative_capture_eV": 0.73, "emission_peak_if_radiative_eV": 1.93, "emission_width_at_300_K_eV": 0.7}}, "structure": {"cell": {"a": 6.602, "b": 9.329, "c": 3.302}, "sites": [["Ca", "2a", 0, 0, 0], ["Ca", "4f", 0.25, 0.25, 0.5], ["Mg", "2b", 0.5, 0, 0], ["O", "4h", 0.2641, 0, 0.5], ["O", "4i", 0, 0.2577, 0]], "relaxed_in": "r²SCAN", "starting_structure": "a calculated one from the Alexandria database"}, "ground_state": {"method": "r²SCAN", "program": "our DFT code", "energy_above_hull_meV_per_atom": 85, "magnetic_order": "none"}, "notes_on_the_results": {"notes": ["Its formation energy is below zero at every Fermi level, so either the crystal takes up this defect in bulk, or a competing phase that would limit it isn't listed.", "Aligned by the mean electrostatic potential, HSE06's valence-band top lies 0.76 eV below r²SCAN's, and its conduction-band bottom 0.38 eV above r²SCAN's, whose gap is 4.47 eV with the supercell's settings. Unless it is said below, a deep level stays put while those edges move, so its depth changes by that edge's shift.", "The formation energies and levels are from single points in our DFT code with r²SCAN, at the same k-point, on the structures that VASP relaxed: the perfect cell's and the defect's at charges of +3, +2, +1, 0 and −3. The elements' energies are our DFT code's too, as the chemical potentials are. The structures, the spins, the orbitals that decide which states count and the relaxation that follows a capture are VASP's. So are r²SCAN's own gap and band edges above, and the energy by which the perfect crystal traps a carrier, which therefore compares only roughly with the energies here. Any other structure's energy is VASP's, plus the two codes' difference at the nearest of those charges.", "No negative state was found to be stable in the gap (though the crossing (0/−3) lies only 0.41 eV inside the conduction band).", "At a charge of +3, it has 6 O at 1.93 to 1.97 Å, where Mg had 6 O at 2.27 Å. At a charge of +2, with one unpaired electron and 90% of the atoms' spin on one V, it has 6 O at 1.91 to 2.11 Å, where Mg had 6 O at 2.27 Å. At a charge of +1, with two unpaired electrons and 97% of the atoms' spin on one V, it has 6 O at 2.09 to 2.25 Å, where Mg had 6 O at 2.27 Å. At a charge of 0, with three unpaired electrons and 98% of the atoms' spin on one V, it has 6 O at 2.28 Å, where Mg had 6 O at 2.27 Å.", "These energies put the crystal 85 meV per atom above its competing phases of other formulas, so it is taken as level with them, which narrows the chemical potentials' range or fixes them.", "At a charge of 0 the defect can capture a hole from the valence-band top, which frees 3.20 eV. The atoms then move, by 1.6 amu^½ Å in mass-weighted distance, and give 1.27 eV to phonons, so the emission peaks at 1.93 eV. Of that relaxation, 0.45 eV is the correction for the cell's size, mostly for the ions' polarisation beyond it. The motion and its forces are only those within the cell. By the forces that set off that motion, the phonons' mean energy is 55 meV, and so the Huang–Rhys factor is 23. That makes the band 0.63 eV wide at half its height in the cold, and 0.70 eV at 300 K. The two states' parabolas cross 0.73 eV up, which is the classical barrier to capture without light. Any error in HSE06's gap passes into these energies. Stiff modes rule the phonons' mean energy, so the Huang–Rhys factor is a lower bound. This isn't the light of a transition within V's own d or f shells, which wasn't calculated. The hole is taken from its band's edge, though by this method it first traps itself in this crystal, by 0.32 eV, which would lower the zero-phonon line by as much. In our tests in GaN, this method's emission peaks were 0.15 to 0.9 eV too low.", "With the Fermi level at the valence-band top, the formation energy is 17.80 eV at a charge of −3. By these runs that charge is never stable, and in a larger cell the defect may not keep it.", "O₂ is taken as no richer than at 1000 K and 1 bar, and all else is at 0 K. With the Fermi level less than 3.46 eV above the valence-band top its energy is below zero, so it would form until it had pushed the Fermi level back. No growth is in equilibrium with so unstable a crystal. Its own atoms' chemical potentials are on average 0.08 eV higher than those that are used, and one element's may be many times that, which would shift the formation energies, but not the levels.", "Only the nearest neighbours are listed, so longer bonds may be left out. HSE06 often makes so wide a gap too narrow, by a few tenths of an eV or, in the widest, by over 2 eV, so levels may lie further from one edge or both than is given, and one just inside the true gap may be missed. The edges' error also passes into the formation energies of charged states, and of those with a shallow or localised carrier."]}, "run_times": {"this_property": ["Our DFT code, r²SCAN single point (8 atoms, 96 k-points): 4 s on 4 vCPUs (AMD EPYC).", "Our DFT code, HSE06 single point with band energies (8 atoms, 54 k-points, bands at 1 k-point): 13 s on 16 vCPUs (AMD EPYC).", "Our DFT code, r²SCAN single point with band energies (8 atoms, 225 k-points, bands at 4 k-points): 6 s on 4 vCPUs (AMD EPYC).", "Our DFT code, r²SCAN DFPT Γ-point phonons, permittivity and Born charges with their ground state (8 atoms, 96 k-points, further k-points of its own for the field's response): 14 s on 16 vCPUs (AMD EPYC).", "pydefect, finite-size charge corrections, 38 runs: 2 to 4 s each on 4 vCPUs, summing to 95 s.", "Our DFT code, r²SCAN single point, 6 runs (72 atoms, 1 k-point): from 23 s (charged cell) to 2.4 min (spin-polarised) on 4 vCPUs (Intel Xeon), summing to 6.2 min.", "Its runs, timed or not, include those on the perfect crystal, and any on an element, but not those behind its hull of competing phases."]}}